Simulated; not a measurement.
{"formula": "C14H20O4", "space_group": "P-1", "property": "orbital make-up of the electronic states", "method": {"name": "r²SCAN+rVV10, with Löwdin's projections of the states", "program": "our DFT code", "known_error": "In our tests on 61 crystals, our DFT code and VASP agreed within 0.05 eV on a centre and 1 point on a share nine times in ten, but another choice of orbitals often changes a share by 10 to 60% of itself, and typically moves a centre by 0.1 eV, or by 0.3 for an early metal's d and 0.7 for a metal's p."}, "notes": ["Our DFT code projects the states on free atoms' orbitals, made orthogonal by Löwdin's method, and our own script averages over energy, so counts and shares are approximate.", "A shell's centre is the mean energy of the middle 80% of its filled states, over all its element's atoms, and its marks are the means around their 10% and 90% points. Its count includes its share of the bonds, so a formally empty shell has one too.", "What a shell has below the lowest energy that is counted, as in the 2s bands of N, O and F, is left out, so its count can be short.", "Energies are from the valence-band top, and states are counted down to −12 eV. A shell may have gaps between its marks, so its centre is a mean and needn't be a level. Weight in a distant band can pull a mark far out, and the centre too.", "The shares of the highest filled and the lowest empty state are means over any states that are degenerate with them. Those within 0.3 eV can differ, since a flatter band nearby can outweigh that state.", "The rest of the states lies in shells that aren't named, such as most elements' outer s, or in no orbital, as between the atoms.", "The remaining notes are on the crystal's structure and ground state.", "In a crystal of molecules, the gap in r²SCAN+rVV10 was typically 35 to 45% narrower than by G₀W₀ in our tests."], "values": {"filled_shells": {"C 2p": {"electrons_per_atom": 2.8, "centre_eV": -4.5, "lower_mark_eV": -9.0, "upper_mark_eV": -1.5}, "H 1s": {"electrons_per_atom": 0.7, "centre_eV": -4.92, "lower_mark_eV": -10.0, "upper_mark_eV": -1.5}, "O 2p": {"electrons_per_atom": 4.6, "centre_eV": -3.71, "lower_mark_eV": -8.1, "upper_mark_eV": -0.8}}, "shares_within_0.3_eV_of_the_valence_band_top_percent": {"O 2p": 63, "C 2p": 29, "H 1s": 4, "the rest": 4}, "shares_within_0.3_eV_of_the_conduction_band_bottom_percent": {"C 2p": 55, "O 2p": 36, "H 1s": 2, "the rest": 8}, "shares_of_the_highest_filled_state_percent": {"O 2p": 63, "C 2p": 30, "H 1s": 4, "the rest": 3}, "shares_of_the_lowest_empty_state_percent": {"C 2p": 53, "O 2p": 35, "H 1s": 3, "the rest": 10}}, "structure": {"cell": {"a": 6.252, "b": 6.316, "c": 16.377, "alpha": 92.85, "beta": 96.32, "gamma": 118.29}, "sites": [["C", "2i", 0.005, 0.0577, 0.3699], ["C", "2i", 0.033, 0.9515, 0.7246], ["C", "2i", 0.0959, 0.2962, 0.1135], ["C", "2i", 0.1018, 0.8854, 0.3955], ["C", "2i", 0.1641, 0.1035, 0.1462], ["C", "2i", 0.1904, 0.3164, 0.4076], ["C", "2i", 0.2119, 0.1239, 0.2425], ["C", "2i", 0.3071, 0.9496, 0.2697], ["C", "2i", 0.3385, 0.4981, 0.096], ["C", "2i", 0.3462, 0.9609, 0.3641], ["C", "2i", 0.3996, 0.3817, 0.282], ["C", "2i", 0.4012, 0.1701, 0.1097], ["C", "2i", 0.4358, 0.3914, 0.3766], ["C", "2i", 0.4676, 0.7808, 0.5978], ["H", "2i", 0.0052, 0.1696, 0.9397], ["H", "2i", 0.032, 0.3006, 0.6305], ["H", "2i", 0.0194, 0.3627, 0.1588], ["H", "2i", 0.1058, 0.8302, 0.7421], ["H", "2i", 0.1212, 0.4408, 0.3906], ["H", "2i", 0.1261, 0.8893, 0.463], ["H", "2i", 0.168, 0.1337, 0.7532], ["H", "2i", 0.1713, 0.9972, 0.6083], ["H", "2i", 0.1728, 0.766, 0.2418], ["H", "2i", 0.238, 0.8711, 0.9466], ["H", "2i", 0.2164, 0.3278, 0.4752], ["H", "2i", 0.3161, 0.5718, 0.0392], ["H", "2i", 0.2903, 0.7257, 0.6188], ["H", "2i", 0.3366, 0.5105, 0.2649], ["H", "2i", 0.4356, 0.6449, 0.146], ["H", "2i", 0.4159, 0.837, 0.3815], ["H", "2i", 0.4368, 0.7719, 0.5301], ["H", "2i", 0.4236, 0.5609, 0.7402], ["H", "2i", 0.4313, 0.423, 0.5969], ["H", "2i", 0.4792, 0.9952, 0.2464], ["O", "2i", 0.0139, 0.1356, 0.8815], ["O", "2i", 0.0715, 0.7974, 0.961], ["O", "2i", 0.4935, 0.3879, 0.0842], ["O", "2i", 0.5018, 0.9557, 0.8981]], "relaxed_in": "r²SCAN+rVV10", "starting_structure": "a measured one from the Crystallography Open Database"}, "ground_state": {"method": "r²SCAN+rVV10", "program": "our DFT code", "energy_above_hull_meV_per_atom": 126, "magnetic_order": "none"}, "run_times": {"this_property": ["Our DFT code, r²SCAN+rVV10 single point with density of states (76 atoms, 75 k-points, 400-point k-mesh for the density of states): 2.6 min on 16 vCPUs (AMD EPYC)."]}}